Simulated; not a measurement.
{"material": "amorphous Ge₁₇In₁₁Te₄₆Se₂₆", "family": "selector and phase-change alloys", "design": {"base": "Te", "second": "Se", "second_percent": 26, "third": "Ge", "third_percent": 17, "fourth": "In", "fourth_percent": 11}, "nominal_atomic_percent": {"Ge": 17.0, "In": 11.0, "Se": 26.0, "Te": 46.0}, "method": "A learned potential (a NEP) cooled 6 melts of about 100 atoms (starting temperature 1200 K) at 0.7 K/ps, under 0.3 GPa, and another, PET-MAD, annealed them. r²SCAN+rVV10 then relaxed each glass's atoms and volume at 0 K. The melts were cooled under a load, which was chosen to bring six trial glasses near their measured densities. So fast a quench leaves more disorder than a real glass has, and the composition may really crystallise or unmix. VASP then calculated the cells in r²SCAN+rVV10 at one k-point, without spin. A cell counts as relaxed if no force is over 0.15 eV/Å. A learned potential proposes how the ions follow a strain or a field, and directions in which it slides are pinned. That can leave one cell's modulus a fifth too high. The moduli are Voigt's averages, an upper bound. Neighbours are counted within 0.4 Å of the sum of their covalent radii but not across four-membered rings, and their means are over the atoms. The mean bond length averages each kind of bond's median. The formation energy is from the elements' crystals and molecules, whose runs had their own cutoff and k-meshes, with no correction. The electrons' responses are plain r²SCAN's. The spectrum is of independent electrons on a finer mesh, with the empty bands raised by HSE06's shift. Tauc's line is fitted where α is 100,000 to 400,000 per cm. The index is at 1550 nm, from that spectrum alone. The index leaves out the defects' absorption, below the Tauc gap or under 0.25 eV in r²SCAN. A nearly gapless cell's index can be a fifth from the others'.", "check_against_measurements": {"summary": "Against measurements on chalcogenide films and glasses, this method's mean error, and its root-mean-square error in a change, were: density 3% low and 4% (32 cases, and 1 with no value); Young's modulus 14% low and 20% (32 cases); index 7% high and 11% (18 cases); dielectric constant κ 4% high and 24% (8 cases, and 2 with no value); Tauc gap 22% low and 29% (27 cases). Over amorphous materials of all sorts, they were 1% high and 2% for 50 bond lengths, and 1% high and 13% for 53 coordination numbers. Between like materials the Tauc gap did no better than predicting no change. There were too few cases to judge dielectric constant κ. No formation energy or thermal conductivity was compared.", "properties": {"density": {"bar": "met", "least_change_taken_as_resolved": "10%"}, "Young's modulus": {"bar": "missed, with an error in a change of 20%, against a bar of 13% and 44% for predicting no change", "least_change_taken_as_resolved": "22%"}, "refractive index": {"bar": "missed, with an error in a change of 11%, against a bar of 3.5% and 22% for predicting no change", "least_change_taken_as_resolved": "13%"}, "mean bond length": {"bar": "missed, with an error in a change of 2.7% among films, against a bar of 2% and 22% for predicting no change", "least_change_taken_as_resolved": "4%"}, "mean coordination number": {"bar": "missed, with an error in a change of 13% (15% among films), against a bar of 10% and 69% for predicting no change", "least_change_taken_as_resolved": "17%"}}, "failed": {"Tauc gap, between like materials": "an error in a change of 29%, against a bar of 9% and 24% for predicting no change"}}, "remarks": ["Tauc's line is fitted to the cells' mean r²SCAN spectrum of independent electrons, raised by that much, where α is 100,000 to 400,000 cm⁻¹."], "density_g_per_cm3": {"mean": 5.275, "standard_error": 0.032, "cells": 6}, "youngs_modulus_gpa": {"mean": 20.94, "standard_error": 0.963, "cells": 6}, "refractive_index": {"mean": 3.721, "standard_error": 0.077, "cells": 4}, "static_dielectric_constant": {"mean": 21.864, "standard_error": 0.72, "cells": 3}, "tauc_gap_ev": {"mean": 0.787, "standard_error": 0.041, "cells": 4}, "mean_coordination": {"mean": 2.803, "standard_error": 0.035, "cells": 6}, "mean_bond_length_angstrom": {"mean": 2.658, "standard_error": 0.007, "cells": 6}, "formation_energy_ev_per_atom": {"mean": -0.133, "standard_error": 0.005, "cells": 6}, "reuss_lower_bound_on_youngs_modulus_gpa": 19.185, "neighbours": {"Ge": {"Ge": {"number": 0.078, "median_distance_angstrom": 2.526}, "In": {"number": 0.029, "median_distance_angstrom": 2.698}, "Se": {"number": 1.794, "median_distance_angstrom": 2.396}, "Te": {"number": 1.931, "median_distance_angstrom": 2.63}}, "In": {"Ge": {"number": 0.045, "median_distance_angstrom": 2.698}, "Se": {"number": 2.53, "median_distance_angstrom": 2.691}, "Te": {"number": 1.833, "median_distance_angstrom": 2.874}}, "Se": {"Ge": {"number": 1.173, "median_distance_angstrom": 2.396}, "In": {"number": 1.071, "median_distance_angstrom": 2.691}, "Te": {"number": 0.154, "median_distance_angstrom": 2.657}}, "Te": {"Ge": {"number": 0.714, "median_distance_angstrom": 2.63}, "In": {"number": 0.438, "median_distance_angstrom": 2.874}, "Se": {"number": 0.087, "median_distance_angstrom": 2.657}, "Te": {"number": 1.029, "median_distance_angstrom": 2.815}}}, "spectrum": {"note": "Near and below the gap it includes the defect states that so fast a quench leaves.", "photon_energy_ev": [0.3, 0.8, 1.3, 1.8, 2.3, 2.8, 3.3, 3.8], "epsilon_2": [0.0, 0.678, 4.59, 8.51, 11.085, 11.585, 10.782, 9.802]}, "notes_on_the_results": {"remarks": ["Cell 1 gave no response to a field. Its Born charges missed their sum rule by over 0.1 e an atom, as a stalled run's can, and it is left out.", "HSE06's highest filled and lowest empty levels at Γ, which may be a defect's, lie 0.75, 0.98, 0.87, 0.97 eV apart in the cells. It puts the six levels on each side of the gap 0.37 eV further apart, on average, than r²SCAN does.", "The cells' own indices are 3.950, 3.645, 3.650, 3.635, and those cells' mean density is 5.303 g/cm³.", "These cells' mean spectrum absorbs at the index's wavelength (α is about 7,000 cm⁻¹), so that figure is the real part."]}, "run_times": ["melt and quench on a learned NEP in LAMMPS, and an anneal on PET-MAD-S 1.6, 6 runs (98 to 102 atoms): 1,109 to 1,577 s each on 4 vCPUs (AMD EPYC).", "r²SCAN+rVV10 relaxation in VASP, 6 runs (98 to 102 atoms): 630 to 1,327 s each on 16 vCPUs (AMD EPYC, Intel Xeon).", "r²SCAN response to a field in VASP, 4 runs (98 to 102 atoms): 2,803 to 3,778 s each on 16 vCPUs (AMD EPYC, Intel Xeon).", "r²SCAN+rVV10 elastic constants in VASP, 6 runs (98 to 102 atoms): 1,057 to 4,862 s each on 16 vCPUs (AMD EPYC).", "HSE06 levels in VASP, 4 runs (98 to 102 atoms): 203 to 304 s each on 16 vCPUs (AMD EPYC, Intel Xeon).", "r²SCAN optical spectrum in VASP, 4 runs (98 to 102 atoms): 518 to 1,198 s each on 16 vCPUs (AMD EPYC, Intel Xeon).", "r²SCAN+rVV10 force constants in VASP, 3 runs (98 to 102 atoms): 939 to 1,579 s each on 16 vCPUs (AMD EPYC)."]}